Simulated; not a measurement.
{"step": "CO2* → CO* + O*", "face": "γ-TiAl(110)", "about": "Part of a network of reactions for the thermal atomic layer deposition of TiAl on itself. The slab was cut from the crystal at rev-vdW-DF2's lattice (a = 2.808, c = 4.064 Å), and is 8.4 Å thick, with its lowest 57% of atoms held and Al outermost. Its indices are those of the usual four-atom cell, whose a is √2 times that one. In rev-vdW-DF2 it had the lowest surface energy, by only 1 to 3%, of 8 endings of 5 low-index faces that aren't polar, each in its smallest cell, at chemical potentials midway between those of the film's equilibria with its two neighbouring solids. In rev-vdW-DF2's tests of this slab with Cl, CO and an adatom, a finer k-mesh than the energies' moved an energy of adsorption by up to 0.02 eV (1.3%), a wider cell (where the site was the same) by 0.02 eV (1.4%), and more held layers by 0.09 eV (6.0%), where the percentages are of those energies' mean size. The film is taken to be this form of the crystal, though it may grow in another, or be amorphous. The clean slab has no moment in rev-vdW-DF2, but r²SCAN+rVV10 has a magnetic state that is 5 meV an atom lower, which isn't used.", "method": "Plane-wave PAW DFT in our DFT code. rev-vdW-DF2 made the structures and vibrations, from starts that learned potentials proposed, and r²SCAN+rVV10, optB88-vdW and RPBE are single points on those structures. optB88-vdW is close kin to rev-vdW-DF2, so their agreement shows little, and RPBE has no dispersion, so it binds large fragments too weakly. A star marks what is adsorbed. Each fragment is alone in its cell on a clean face, where a film that grows is crowded and rough. Energies are electronic, with no zero-point energy unless they say so. The slab is Al48Ti36, with its lowest 48 atoms held, in a cell of 1.37 nm² by 22.5 Å, with a dipole correction. Its k-mesh is 2×2 shifted for structures and 3×3 for energies, which are extrapolated from a Gaussian smearing of 0.2 eV. Each energy had a search for lower electronic states. rev-vdW-DF2's also tested for a magnet, and the other methods have spin only where it found one. Wavenumbers are with the slab held still, so by the reduced mass the stretch of a bond to one of its atoms is too low, by up to about half where that atom is much the lighter. Reactants and products are each at their lowest found, and apart, from runs that aren't among those timed here. Free molecules and solids were relaxed in rev-vdW-DF2 too, in cells and meshes of their own, and each method has one cutoff for them and the slab. Atoms count as bonded within 1.22 times the sum of their covalent radii plus 0.1 Å, and hollows of different stacking aren't told apart.", "search": "The learned potential PET-MAD began 18 scans and 40 guesses with the bonds half made, and refined the lowest, which it also tried at 24 other places. Another learned potential climbed from 32 copies of the lowest tops. DFT tried 3 of the lowest paths, and a lower one may exist. Moves between sites and conformers are taken to be faster than the step. One calculator jumped between all these structures, which is the likely cause of any warning on its trajectory's energy.", "known_errors": ["Against 15 barriers of small molecules on Ru, Rh, Ir and NiAl, derived from measurements (three are those of functionals that match molecular beams, one of them RPBE), the mean absolute error was 0.41 eV (46% of the mean size) in rev-vdW-DF2, 0.50 (55%) in r²SCAN+rVV10, 0.35 (39%) in optB88-vdW and 0.16 (18%) in RPBE. On average rev-vdW-DF2 put the 7 from the gas 0.56 eV (77%) too low, the 5 splittings on the surface 0.29 eV (31%) too low and the 3 recombinations 0.28 eV (22%) too high. In rev-vdW-DF2, 29 differences between them of over 0.2 eV (0.87 on average) were 58% off, and 86% had the right sign. So rev-vdW-DF2 missed our pass mark (0.2 eV and 25%, with differences under 50% off and 85% right in sign). RPBE met it. Trends between faces are barely tested. No measured case had a halogen, a precursor or a large ligand, or was on Mo or a silicide.", "A random 162 steps were searched again on PET-MAD alone, about three times as hard and from another seed. In rev-vdW-DF2 its top was over 0.1 eV lower (about 14% of a typical barrier) in 24, and that much higher in 11. Only 10 of the lower ones were converged saddles that lead to the products, and those were at most 0.5 eV lower.", "As a test of the program alone, VASP made r²SCAN+rVV10 single points on the same structures for 1099 steps of smaller fragments without spin. Its barriers differed from our DFT code's by a mean 0.004 eV (0.6% of their mean size), and by at most 0.03."], "outcome": "The top is a saddle that was converged on DFT's forces, with a negative curvature along its mode. DFT relaxations from its two sides gave the structures before and after it. Those could stop at 0.05 eV/Å, so either may be a shelf and no true minimum.", "top_above_the_reactants_eV": {"rev-vdW-DF2": 0.06, "r²SCAN+rVV10": 0.08, "optB88-vdW": 0.05, "RPBE": 0.08, "range": "0.03 eV, of values near zero (0.03 eV without RPBE)"}, "top_above_the_free_molecule_eV": {"rev-vdW-DF2": -1.13, "r²SCAN+rVV10": -1.17, "optB88-vdW": -1.23, "RPBE": -0.13, "range": "1.10 eV, 120% of their mean size (0.10 eV without RPBE)", "signs": "agree"}, "reaction_energy_eV": {"rev-vdW-DF2": -1.71, "r²SCAN+rVV10": -1.78, "optB88-vdW": -1.77, "RPBE": -1.48, "range": "0.30 eV, 18% of their mean size (0.07 eV without RPBE)", "signs": "agree"}, "rates": {"about": "By transition-state theory, at kT/h over the highest in free energy of the top and the two sides, with no tunnelling, diffusion or count of equivalent paths. Where two fragments meet, a constant is per site, and is to be multiplied by both coverages. The adsorbate's atoms vibrate harmonically on a rigid slab, with imaginary modes and those under 50 cm⁻¹ raised to that, which understates the entropy of what is loosely bound.", "°C": [200, 300, 400], "forward": {"rev-vdW-DF2_zero_point_change_to_the_top_eV": -0.06, "rev-vdW-DF2_prefactor_over_the_top_at_300_°C_per_s": "1.0e+13", "log10_rate_constant_per_s": {"rev-vdW-DF2": [13.0, 13.0, 13.1], "r²SCAN+rVV10": [12.7, 12.8, 12.9], "optB88-vdW": [13.0, 13.1, 13.1], "RPBE": [12.7, 12.8, 12.9], "range": [0.3, 0.3, 0.2], "range_without_RPBE": [0.3, 0.3, 0.2]}}, "backward": {"rev-vdW-DF2_zero_point_change_to_the_top_eV": -0.02, "rev-vdW-DF2_prefactor_over_the_top_at_300_°C_per_s": "8.0e+12", "log10_rate_constant_per_s": {"rev-vdW-DF2": [-5.8, -2.5, -0.2], "r²SCAN+rVV10": [-6.7, -3.3, -0.9], "optB88-vdW": [-6.4, -3.0, -0.6], "RPBE": [-3.5, -0.6, 1.4], "range": [3.2, 2.7, 2.3], "range_without_RPBE": [0.9, 0.8, 0.7]}}, "from_the_gas": {"about": "Of an ideal gas that is trapped at every collision, and then either leaves or takes this step, on 15 sites a nm².", "collisions_per_site_and_s_at_10_Pa": [12000.0, 11000.0, 10000.0], "log10_chance_per_collision": {"rev-vdW-DF2": [0.0, 0.0, 0.0], "r²SCAN+rVV10": [0.0, 0.0, 0.0], "optB88-vdW": [0.0, 0.0, 0.0], "RPBE": [-1.6, -1.9, -2.0], "range": [1.6, 1.9, 2.0], "range_without_RPBE": [0.0, 0.0, 0.0]}}}, "in_rev-vdW-DF2": {"apart": {"CO2*": "O to 1 Al; C to 1 Al and 2 Ti; O to 1 Al and 1 Ti", "CO*": "C to 2 Al and 2 Ti; O to 1 Al", "O*": "O to 2 Al and 2 Ti"}, "along_the_path": {"before": {"eV_against_the_top_on_the_structures_mesh": -0.04, "parting_C2–O3_Å": 1.46, "bonded": "O to 1 Al and 1 Ti; C to 2 Al and 2 Ti; O to 2 Al"}, "top": {"eV_against_the_top_on_the_structures_mesh": 0.0, "parting_C2–O3_Å": 1.67, "bonded": "O to 1 Al; C to 2 Al and 2 Ti; O to 2 Al"}, "after": {"eV_against_the_top_on_the_structures_mesh": -1.49, "parting_C2–O3_Å": 3.14, "bonded": "O to 1 Al; C to 2 Al and 2 Ti; O to 2 Al and 1 Ti"}}, "at_the_top": {"bonds_to_the_slab_Å": {"O1–Al(s)": [1.94], "C2–Ti(s)": [2.01, 2.47], "C2–Al(s)": [2.28, 2.41], "O3–Al(s)": [1.84, 1.89]}, "own_bonds_Å": {"O1–C2": 1.29, "C2–O3": 1.67}, "bader_charge_e": -2.59, "bader_charges_e": {"O1": -1.3, "C2": 0.1, "O3": -1.4}, "work_function_eV": {"clean": 4.29, "with_it": 4.38}, "d_band_centre_of_the_bonded_atoms_when_clean_eV": 1.13, "largest_move_of_a_slab_atom_Å": 0.37, "wavenumbers_cm-1": "218i 120 199 336 346 360 470 605 1278", "structure_Å": "O1 0.00 0.00 1.37; C2 -0.66 -0.55 0.41; O3 -2.05 -1.33 0.89; Al(s) 1.57 -0.10 0.25; Ti(s) -0.67 -1.48 -1.38; Ti(s) -0.73 1.27 -1.27; Al(s) -2.98 0.03 0.06; Al(s) -2.69 -2.91 0.06"}}, "notes": ["No barrier was sought between the gas and its adsorbed state."], "run_times": ["a search for a fragment's poses with the learned potential PET-MAD (87 atoms): 730 s on 16 vCPUs (Intel Xeon).", "a search for a step's saddles with the learned potential PET-MAD (87 atoms): 1,049 s on 16 vCPUs (AMD EPYC).", "rev-vdW-DF2 search for a saddle and its ends in our DFT code, with the learned potential PET-MAD choosing the steps, 2 runs (87 atoms): 659 to 922 s each on 16 vCPUs (AMD EPYC, Intel Xeon).", "rev-vdW-DF2 relaxation of a slab in our DFT code (84 atoms): 24 s on 16 vCPUs (AMD EPYC).", "rev-vdW-DF2 single point on a slab in our DFT code, with a search for lower electronic states, 3 runs (84 to 87 atoms): 16 to 269 s each on 16 vCPUs (AMD EPYC).", "r²SCAN+rVV10 single point on a slab in our DFT code, with a search for lower electronic states, 2 runs (84 to 87 atoms): 80 to 775 s each on 16 vCPUs (AMD EPYC, Intel Xeon).", "optB88-vdW single point on a slab in our DFT code, with a search for lower electronic states, 2 runs (84 to 87 atoms): 35 to 40 s each on 16 vCPUs (AMD EPYC).", "RPBE single point on a slab in our DFT code, with a search for lower electronic states, 2 runs (84 to 87 atoms): 23 to 131 s each on 16 vCPUs (AMD EPYC).", "searches for saddles and their ends with a learned potential, and not DFT (87 atoms): 18 s on one shared H100.", "rev-vdW-DF2 force constants of an adsorbate by finite differences in our DFT code (87 atoms): 214 s on 16 vCPUs (AMD EPYC)."]}